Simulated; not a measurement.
{"material": "amorphous Sn₅₂Ga₂₄Zn₂₄ oxide", "nominal_atomic_percent": {"Ga": 9.09, "O": 62.12, "Sn": 19.7, "Zn": 9.09}, "how_its_cells_were_made": "The learned potential PET-MAD-S 1.6 cooled 6 melts of about 100 atoms (starting temperature 3000 to 3800 K) at 67 to 83 K/ps, with its pressure corrected to DFT's, to 45% of their starting temperature, and then to 300 K in a few ps. VASP, in r²SCAN+rVV10 without spin, then relaxed each glass's atoms and volume at 0 K. Springs kept the hot anions from pairing. So fast a quench leaves more disorder than a real glass has, and the composition may really crystallise or unmix.", "cell": "Number 6 of 6. One cell's values scatter about the glass's.", "atoms_in_the_cell": {"Ga": 8, "O": 61, "Sn": 20, "Zn": 9}, "structure": {"method": "A learned potential's quench, last relaxed in r²SCAN+rVV10 by our DFT code.", "cubic_cell_side_angstrom": 10.625, "positions_angstrom": {"Ga": [[1.09, 5.37, 0.03], [9.33, 7.48, 9.91], [1.64, 7.42, 8.43], [7.16, 4.67, 2.42], [9.77, 7.34, 6.62], [6.11, 7.54, 10.1], [4.09, 8.34, 3.56], [7.57, 2.45, 4.43]], "O": [[7.75, 8.31, 10.49], [5.48, 7.48, 2.59], [4.78, 3.22, 0.43], [8.77, 2.71, 5.96], [1.23, 6.27, 6.64], [9.42, 2.07, 10.47], [3.87, 1.46, 5.17], [1.62, 2.85, 6.97], [0.03, 8.14, 5.12], [6.7, 0.98, 9.9], [7.68, 3.81, 8.6], [3.36, 2.23, 2.72], [10.1, 4.7, 1.31], [2.4, 6.1, 9.42], [3.3, 6.61, 4.09], [7.99, 0.85, 7.71], [1.07, 2.55, 1.55], [5.36, 1.88, 7.79], [0.96, 0.6, 4.51], [8.35, 3.8, 3.54], [5.4, 8.96, 4.88], [4.38, 10.17, 2.75], [6.9, 0.8, 5.09], [5.31, 4.67, 2.93], [4.9, 9.01, 10.05], [4.43, 4.38, 7.71], [2.06, 8.96, 9.77], [3.3, 0.61, 7.99], [6.92, 0.02, 1.71], [0.36, 3.35, 4.76], [5.95, 9.73, 7.46], [9.56, 0.54, 2.59], [10.36, 7.67, 8.4], [9.0, 5.7, 6.51], [9.51, 0.06, 5.62], [5.06, 6.1, 0.19], [1.72, 8.88, 7.21], [9.81, 10.05, 10.47], [7.95, 6.32, 2.56], [4.09, 0.7, 0.2], [9.82, 8.52, 2.36], [7.37, 3.59, 0.94], [3.04, 7.86, 1.79], [8.37, 5.89, 9.83], [6.13, 2.04, 3.04], [0.15, 6.99, 0.42], [8.07, 8.23, 6.86], [0.2, 5.65, 3.73], [3.76, 7.27, 6.71], [0.13, 4.36, 9.4], [3.43, 4.04, 5.34], [6.1, 6.81, 8.39], [2.76, 3.27, 9.49], [7.9, 9.13, 4.16], [2.64, 9.21, 4.39], [6.2, 3.31, 5.49], [0.12, 0.98, 7.82], [6.22, 6.37, 5.55], [1.48, 1.12, 10.08], [2.64, 4.88, 1.13], [1.87, 10.53, 1.84]], "Sn": [[7.12, 2.59, 7.23], [3.61, 2.52, 7.02], [9.93, 6.55, 2.25], [4.04, 6.09, 2.05], [2.07, 7.7, 5.51], [4.64, 3.06, 4.05], [8.95, 4.02, 10.29], [7.76, 10.08, 6.33], [4.04, 4.82, 9.61], [1.55, 10.41, 8.51], [2.75, 0.49, 3.67], [5.1, 0.17, 8.96], [3.26, 9.47, 0.71], [10.01, 9.72, 3.95], [5.67, 7.89, 6.73], [0.03, 1.73, 5.93], [6.27, 10.29, 3.54], [0.11, 0.86, 0.98], [2.9, 2.38, 0.68], [6.22, 1.88, 0.96]], "Zn": [[9.4, 4.7, 4.98], [7.68, 5.69, 7.93], [1.52, 4.55, 5.82], [8.67, 0.59, 9.44], [8.45, 9.55, 1.24], [0.88, 2.7, 8.87], [4.49, 5.53, 5.95], [0.39, 3.78, 2.85], [6.91, 7.28, 3.96]]}}, "density": {"method": "The volume that VASP's r²SCAN+rVV10 gave after the learned potential's quench.", "known_error": "It was 4% from the measured density (root mean square) in 45 oxide glasses and dense films.", "g_per_cm3": 6.22}, "thermal_conductivity": {"method": "Calculated by the harmonic theory of Allen and Feldman, in r²SCAN+rVV10 without spin, by our plane-wave PAW DFT code. That relaxed the cell's atoms again at its volume, to 0.003 eV/Å, and found its force constants by perturbation theory, at 500 eV and Γ. They were interpolated to 4×4×4 wavevectors, with the long-ranged forces of the Born charges. A mode's diffusivity sums its couplings to the others by the heat flux, and we gave that sum's delta function a Gaussian's standard deviation of 1.1 meV, which is four spacings of the lower half of the modes. The modes have Bose–Einstein statistics, and the structure is frozen at every temperature. Anharmonicity, the long free paths of sound waves, any electrons' heat and a film's interfaces are left out.", "known_error": "It usually reads low, and it failed its check on films. For about 55 bulk oxide glasses at room temperature, it gave a median 0.8 of the measured value, and 0.65 to 1.1 for eight in ten. About a quarter of those were measured as diffusivities, which we multiplied by our own heat capacities. For 19 oxide and nitride films the median was 0.8 too, but that range was 0.5 to 1.6, and it predicted the changes between one laboratory's films no better than assuming none. In–Zn and In–Ga–Zn oxides read 0.45 to 0.75, and no oxide of Hf or Zr could be checked. Other temperatures are nearly unchecked, and the cold values can be much lower still, as Si₃N₄'s was at 100 K.", "at_300_k_w_per_m_k": 0.805, "along_x_y_and_z_at_300_k_w_per_m_k": [0.765, 0.82, 0.83], "by_temperature_w_per_m_k": {"100 K": 0.433, "150 K": 0.581, "200 K": 0.683, "250 K": 0.755, "300 K": 0.805, "400 K": 0.867, "500 K": 0.901, "600 K": 0.922}}, "dielectric_response": {"method": "Perturbation theory in r²SCAN+rVV10 by our DFT code, on a shifted 2×2×2 mesh, with the ions' part from the harmonic modes at Γ. One soft mode can dominate that part in a cell.", "known_error": "These weren't themselves checked against measurements. In 356 oxide cells both constants were a median 2% above those of a method in VASP, whose static constant erred by about 25% against measured oxides. That one was 1.6 to 1.8 times too high for five of nine films with much La or Zr, and only 0.4 to 0.6 of the four highest measured constants, those of Nb₂O₅, SrTa₂O₆, LaLuO₃ and a bismuth borate.", "electronic_dielectric_constant": 4.22, "static_dielectric_constant": 16.1, "mean_born_charges_e": {"Ga": 3.05, "O": -2.07, "Sn": 4.09, "Zn": 2.2}}, "run_times": ["r²SCAN+rVV10 relaxation, perturbation theory with a field and Allen–Feldman sums in our DFT code (98 atoms): 553 s on 16 vCPUs (AMD EPYC)."]}